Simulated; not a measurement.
{"formula": "Zn2GaCr3Se8", "space_group": "R-3m", "property": "lattice thermal conductivity", "of": {"temperature_K": 300}, "method": {"name": "the phonons' Boltzmann equation with three-phonon, four-phonon and isotope scattering but none by spins, and wave-like tunnelling between branches, on forces from r²SCAN", "program": "The DFT code, phono3py 4.13 and FourPhonon 1.3, with our own scripts for the force constants", "known_error": "In our test of r²SCAN near 300 K on 44 crystals that are bonded in three dimensions, it lay typically 13% above single crystals' measured values and 50% above polycrystals', and one in ten was off by a factor of 2. None of those was a metal or a magnet, or held hydrogen."}, "notes": ["The crystal is taken as perfectly ordered, and any mixing of its elements on one kind of site, as in a solid solution, would usually lower the conductivity, and greatly if their masses differ widely.", "The conductivity is a mean over directions, for the perfect lattice as it is at 0 K, whether or not that survives to this temperature.", "The force constants were fitted to the forces in 46 randomly displaced supercells, with Born charges found by perturbation theory with PBEsol+U, on the crystal as relaxed in that, with a U of 2.8 eV on Cr.", "The forces are those of the antiferromagnetic state that was calculated, at 0 K. Heat that the spins carry is left out, and so is their scattering of phonons. That scattering would lower the lattice's part, above all where the spins are disordered. In our test at 300 K, MnF₂, MnO and MnTe, and NiO and Fe₂O₃ with a U, came out at 0.7 to 1.4 times their measured conductivities, but Cr₂O₃ at 3.4 times.", "The strongest bonds set the cubic forces' share, which says little of a loosely held atom.", "The carriers' medians are weighted by the heat that each mode carries, and that of the free path needn't be the product of the other two. These medians follow whichever modes still carry the heat, so more scattering can raise them.", "Branches are counted from the lowest at each wavevector.", "The phonons' mesh has 729 wavevectors, and a listed mode's share of the heat is that of all its equivalent wavevectors together. The modes nearest Γ also stand for the longer waves that the mesh misses, so their shares, and those of the lowest frequencies, depend on the mesh.", "Tunnelling between branches is in the conductivity, and is left out of the shares of the heat and of the medians.", "An element's sites are numbered in the order in which the structure lists them.", "The heat capacity and the diffusivity too are the vibrations' alone.", "Wavevectors q are in the reciprocal axes of the conventional cell.", "The remaining notes are on the crystal's structure and ground state.", "r²SCAN can choose the wrong magnetic order, or give one to a crystal that really has none."], "caution": "The crystal's structure or ground state is in some doubt; see the notes after the results.", "values": {"conductivity_W_per_m_K": 7.7, "conductivity_by_axis_W_per_m_K": {"a": 7.9, "b": 7.9, "c": 7.5}, "isotopically_pure_conductivity_W_per_m_K": 7.9, "conductivity_in_100_nm_grains_W_per_m_K": 3.7, "conductivity_by_axis_within_one_100_nm_grain_W_per_m_K": {"a": 3.7, "b": 3.7, "c": 3.5}, "frequency_below_which_heat_is_carried_in_100_nm_grains_cm-1": {"50%": 58, "90%": 147}, "percent_of_heat_by_the_lowest_three_branches_in_100_nm_grains": 65, "lattice_thermal_diffusivity_mm2_per_s": 4.2, "isochoric_heat_capacity_MJ_per_m3_K": 1.84, "heat_carriers": {"median_free_path_nm": 120, "median_speed_km_per_s": 2.6, "median_lifetime_ps": 39, "percent_of_heat_capacity_that_carries_half_the_heat": 0.51}, "frequency_below_which_heat_is_carried_cm-1": {"50%": 41, "90%": 114}, "percent_of_heat_by_frequency_cm-1": {"0 to 20": 13, "20 to 40": 34, "40 to 60": 26, "60 to 80": 11, "80 to 100": 4, "100 to 120": 4, "120 to 140": 3, "140 to 160": 2, "over 160": 4}, "percent_of_heat_by_branch": {"1": 21, "2": 34, "3": 27, "4": 2, "5": 2, "6": 1, "7 to 42": 13}, "modes_that_carry_the_most_heat": [{"branch": 3, "at": "q = (1/9, 0, 0)", "equivalent_wavevectors": 6, "frequency_cm-1": 28, "speed_km_per_s": 4.8, "lifetime_ps": 130, "percent_of_heat": 8.0}, {"branch": 2, "at": "q = (1/9, 0, 0)", "equivalent_wavevectors": 6, "frequency_cm-1": 15, "speed_km_per_s": 2.7, "lifetime_ps": 380, "percent_of_heat": 7.1}, {"branch": 2, "at": "q = (1/9, 0, 1/3)", "equivalent_wavevectors": 6, "frequency_cm-1": 24, "speed_km_per_s": 2.8, "lifetime_ps": 180, "percent_of_heat": 3.5}, {"branch": 1, "at": "q = (0, 1/9, 1/3)", "equivalent_wavevectors": 6, "frequency_cm-1": 23, "speed_km_per_s": 2.8, "lifetime_ps": 180, "percent_of_heat": 3.4}, {"branch": 3, "at": "q = (0, 0, 1/3)", "equivalent_wavevectors": 2, "frequency_cm-1": 31, "speed_km_per_s": 5.0, "lifetime_ps": 110, "percent_of_heat": 2.8}, {"branch": 2, "at": "q = (0, 1/9, 1/3)", "equivalent_wavevectors": 6, "frequency_cm-1": 24, "speed_km_per_s": 2.7, "lifetime_ps": 150, "percent_of_heat": 2.7}, {"branch": 1, "at": "q = (1/9, 0, 0)", "equivalent_wavevectors": 6, "frequency_cm-1": 14, "speed_km_per_s": 2.5, "lifetime_ps": 150, "percent_of_heat": 2.5}, {"branch": 3, "at": "q = (1/9, 0, 1/3)", "equivalent_wavevectors": 6, "frequency_cm-1": 40, "speed_km_per_s": 4.7, "lifetime_ps": 46, "percent_of_heat": 2.4}], "heat_capacity_weighted_anharmonic_linewidth_percent_of_frequency": 1.1, "cubic_forces_at_classical_thermal_displacements_percent_of_harmonic": 17, "four_phonon_percent_of_heat_carrying_phonons_scattering": 6, "tunnelling_percent_of_conductivity": 3}, "structure": {"cell": {"a": 7.477, "c": 18.322}, "sites": [["Zn", "6c", 0, 0, 0.376], ["Ga", "3a", 0, 0, 0], ["Cr", "9d", 0.5, 0, 0.5], ["Se", "6c", 0, 0, 0.2411], ["Se", "18h", 0.1551, 0.8449, 0.0879]], "relaxed_in": "r²SCAN", "starting_structure": "a calculated one from the Materials Project"}, "ground_state": {"method": "r²SCAN", "program": "dft", "energy_above_hull_meV_per_atom": 34, "magnetic_order": "antiferromagnetic"}, "notes_on_the_results": {"notes": ["The conductivity would be 6% higher without four-phonon scattering, and unchanged in the relaxation-time approximation.", "Our own correction for the longest sound waves, which phono3py's mesh samples poorly, gives 15% of the conductivity.", "The grains' walls are taken to scatter every phonon. The conductivity in grains includes 0.20 W/(m K) of tunnelling, which was calculated again with the walls' scattering added to the modes' widths. The values by axis within one grain include tunnelling.", "By the fitted force constants, the lowest optical mode at Γ is 78 cm⁻¹, with 46% of its kinetic energy on Se (26% on Se2 and 20% on Se1), 39% on Ga and 12% on Cr; and the lowest mode of the waves that double the cell, at q = (0, 0, 3/2), is 51 cm⁻¹, moving the atoms mostly perpendicular to c, with 68% of its kinetic energy on Se (47% on Se2 and 21% on Se1) and 23% on Cr. A mode can be low because its atoms are heavy, so these shares needn't show which atom is held most loosely.", "A separate calculation of its harmonic spectrum, by frozen waves, found no imaginary mode at its own wavevectors.", "The remaining notes are on the crystal's structure and ground state.", "Without a U, the gap in r²SCAN of a compound with moments on an open d shell can be several times too narrow."]}, "run_times": {"this_property": ["Drawing of randomly displaced supercells: 2 s on 4 vCPUs (AMD EPYC).", "r²SCAN single point, 50 runs (spin-polarised): from 57 s (84 atoms, 2×2×2 k-mesh) to 3.2 min (140 atoms, 2×2×2 k-mesh) on 16 vCPUs, summing to 96 min.", "PBEsol+U single point, 6 runs (28 atoms, 25 k-points, spin-polarised): 20 to 45 s each on 4 vCPUs (AMD EPYC), summing to 2.9 min.", "PBEsol+U single point, 2 runs (28 atoms, spin-polarised): 15 s (64 k-points) and 18 s (128 k-points) on 16 vCPUs (AMD EPYC).", "PBEsol+U search for the lowest filling of the orbitals (28 atoms, 4 k-points, spin-polarised, light settings): 10 s on 4 vCPUs (AMD EPYC).", "PBEsol+U relaxation (28 atoms, 32 k-points, spin-polarised, 5 steps): 14 s on 16 vCPUs (AMD EPYC).", "PBEsol+U single point with band energies, 2 runs (28 atoms, 64 k-points, spin-polarised): 17 s (bands at 3 k-points) and 31 s (bands at 39 k-points) on 16 vCPUs (AMD EPYC).", "PBEsol+U DFPT permittivity and Born charges with their ground state (28 atoms, 64 k-points, further k-points of its own for the field's response, spin-polarised): 9.1 min on 16 vCPUs (AMD EPYC).", "phono3py and FourPhonon, phonon Boltzmann transport with three-phonon scattering and randomly sampled four-phonon processes, after a fit of force constants to given forces (14 atoms, 729 three-phonon q-points): 4.5 min on 16 vCPUs (AMD EPYC).", "Together these used 30 vCPU-hours."]}}